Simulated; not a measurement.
{"formula": "Nb2CAs", "space_group": "P6_3/mmc", "property": "a first look at the mean thermal expansion and, from orthorhombic up, each axis's", "method": {"name": "quasi-harmonic phonons in a learned potential, starting from the crystal as relaxed in r²SCAN", "program": "the learned potential PET-MAD", "settings": {"potential": "PET-MAD"}, "run_in": "PET-MAD", "by_quantity": ["bulk modulus: PET-MAD, Reuss's bound at 300 K, on a structure that the potential relaxed and DFT didn't", "Grüneisen parameter: PET-MAD, quasi-harmonic to first order, on a structure that the potential relaxed and DFT didn't, at 300 K", "heat capacity: PET-MAD, quasi-harmonic to first order, at constant pressure, on a structure that the potential relaxed and DFT didn't, at 300 K", "linear thermal expansion: PET-MAD, quasi-harmonic to first order, on a structure that the potential relaxed and DFT didn't, at 300 K; a mean over directions", "mean linear thermal expansion: PET-MAD, quasi-harmonic to first order, on a structure that the potential relaxed and DFT didn't; a mean over directions"], "in_general": "The potential, not DFT, relaxes the crystal, whose phonons are calculated with it pulled and pushed. Grüneisen's relation gives the expansion, at the volume of 0 K. A potential's phonons can change erratically with strain. Which axis expands most is often wrong. The potential gives the forces and stresses. Our own scripts relax the crystal and take its compliance and force constants by finite differences, phonopy interpolates those, and the scripts sum over the modes.", "caveats": ["This first-order formula was chosen here over the full quasi-harmonic one because it matched measured expansions better, and this crystal may have been among those compared."]}, "notes": ["Thermal expansion, quasi-harmonic to first order, in the learned potential PET-MAD, which learned r²SCAN. The potential itself relaxed the crystal, to 14.40 Å³ per atom, and every value here is for that structure, which DFT didn't relax. The phonons are on a dense mesh, with the crystal pulled and pushed a little. The axes are those of its cell in P6_3/mmc, with a = 3.34 and c = 11.94 Å. The values along them are very unsure: the length of our pulls alone can part two equivalent directions by 10 × 10⁻⁶/K, as it did when hcp Zr was treated as orthorhombic. It leaves out electrons, spins, defects, melting and other changes of phase, and any anharmonicity beyond the modes' shift with strain."], "values": {"mean_linear_thermal_expansion_at_300_K_by_a_learned_potential_in_10⁻⁶/K": 5.7, "mean_linear_thermal_expansion_from_300_to_1000_K_by_a_learned_potential_in_10⁻⁶/K": 6.3, "mean_Grüneisen_parameter_at_300_K_by_a_learned_potential": 1.29, "thermal_pressure_coefficient_at_300_K_by_a_learned_potential_in_MPa/K": 3.18, "Reuss_bulk_modulus_at_300_K_by_a_learned_potential_in_GPa": "182.9 (and 186.5 at 0 K without vibrations)", "heat_capacity_at_constant_pressure_at_300_K_by_a_learned_potential_in_J/(K·mol_of_atoms)": 21.6, "thermal_expansion_along_a_at_300_K_by_a_learned_potential_in_10⁻⁶/K": 0.8, "thermal_expansion_along_b_at_300_K_by_a_learned_potential_in_10⁻⁶/K": 0.8, "thermal_expansion_along_c_at_300_K_by_a_learned_potential_in_10⁻⁶/K": 15.6}, "structure": {"cell": {"a": 3.344, "c": 11.877}, "sites": [["Nb", "4f", "1/3", "2/3", 0.5944], ["C", "2a", 0, 0, 0], ["As", "2c", "1/3", "2/3", 0.25]], "relaxed_in": "r²SCAN", "starting_structure": "a calculated one from the Materials Project"}, "notes_on_the_results": {"notes": ["At 300 K the mean linear coefficient is 5.7 × 10⁻⁶/K: 0.8 across c and 15.6 along c. The mean coefficient is 3.1 at 100 K, 5.0 at 200 K, 6.1 at 400 K, 6.2 at 500 K, 6.4 at 700 K and 6.5 at 1000 K, and averages 6.3 from 300 to 1000 K. The modes and the stiffness are kept as at 0 K, so a real crystal's coefficient usually rises further when hot.", "At 300 K the coefficient is the mean Grüneisen parameter, 1.29, times the heat capacity, 2.47 J/(K cm³), over three times the bulk modulus, 184.7 GPa by Reuss's bound, all at the volume that zero-point motion gives at 0 K. The first two multiply to the thermal pressure coefficient, by which the pressure rises at fixed volume: 3.18 MPa/K.", "The lowest third of the modes, at 136 cm⁻¹ on average and with 76% of their kinetic energy on Nb, have a Grüneisen parameter of 1.16, and add 1.9 × 10⁻⁶/K to the mean coefficient. For the middle third (200 cm⁻¹, 52% on Nb) those are 1.53 and 2.4, and for the highest (438 cm⁻¹, 72% on C) 1.15 and 1.4.", "If the cell were held, the thermal pressure would grow by 2.50 across c and 5.03 along c, in MPa/K. The compliances that turn that into strain, at the volume of 0 K, are S₁₁ + S₁₂ = 3.63, S₁₃ = −1.65 and S₃₃ = 4.75 per TPa.", "Zero-point motion changes the static crystal's volume by +0.35%, and warming to 300 K by a further +0.33%. That takes the bulk modulus from the static crystal's 186.5 GPa to 182.9. The heat capacity at 300 K is 21.5 J/(K·mol of atoms) at constant volume, and 21.6 at constant pressure."], "on_the_method": {"caveats": ["The phonons are on a dense mesh, with the crystal pulled and pushed a little. The axes are those of its cell in P6_3/mmc, with a = 3.34 and c = 11.94 Å. The values along them are very unsure: the length of our pulls alone can part two equivalent directions by 10 × 10⁻⁶/K, as it did when hcp Zr was treated as orthorhombic. It leaves out electrons, spins, defects, melting and other changes of phase, and any anharmonicity beyond the modes' shift with strain."]}}, "run_times": {"this_calculation": ["The learned potential PET-MAD, relaxation (8 atoms): 18 s on 4 vCPUs (AMD EPYC).", "The learned potential PET-MAD, relaxation, and quasi-harmonic phonons in supercells (8-atom unit cell): 3.4 min on 4 vCPUs (AMD EPYC).", "Together these used 15 vCPU-minutes."]}}